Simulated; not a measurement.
{"material": "amorphous SiO₂/largely crystalline HfO₂ with an oxide layer of 75% Te and 25% Sr", "family": "dipole layers between amorphous silica and largely crystalline hafnia", "design": {"dopant": "Sr", "codopant": "Te", "share": 75}, "added_cations_1e14_per_cm2": {"Sr": 1.81, "Te": 5.44}, "method": "Learned potentials made this structure. NEP89 quenched the two films, and PET-MAD relaxed them, and then, with every mass set to 25 u, melted the middle of the stack at 5000 K, held it at 3200 K for 4.5 ps, cooled it to 1400 K in 9 ps and then to 100 K, and relaxed it. r²SCAN at 500 eV (PAW, Γ point, dipole correction) then relaxed it for up to 12 steps, towards 0.12 eV/Å. Atoms tagged 0 stayed where the potentials put them, and those tagged 2 moved as one body. The undoped stacks' and crystalline oxides' values were calculated beforehand in the DFT code, with the same PAW files. A threshold shift is the vacuum step of a blank, which is the same stack with a layer of HfO₂, less this stack's.", "check_against_measurements": "This method missed its check: for six elements, differences between mean shifts were 0.32 V off, where 0.25 was allowed and predicting no change gives 0.44. That supports a large change's direction, and not its size. The other quantities are unchecked. Measured with Sr alone, in other stacks: the most negative of five caps of unknown dose (Kirsch et al., Applied Physics Letters, 2008), whose shifts were 0.25 to 0.6 V in size (Sivasubramani et al., VLSI Symposium 2007). No measured shift was compared for Te.", "limits": "There is no silicon channel, gate metal or fixed charge, and the layer was put at the interface by hand. The potentials have no explicit long-range electrostatics. PET-MAD's energies favour large dipoles more than r²SCAN's do, so it probably exaggerates differences between layers. The slab's free faces can set its gap. The melt's height is fixed by an assumed volume for each oxide, which the added thickness mostly repeats.", "note": "This is one small glass. Its step scatters from glass to glass by 0.6 to 1.2 V, depending on the layer, so only the mean of many is a prediction. A state's shares are as the DFT code divides it among the atoms, and another division would give other shares.", "zero_of_the_shifts": "The blank only adds HfO₂ to HfO₂, which should shift nothing, yet its vacuum step lies 0.26 ± 0.05 V from that of the stack with no layer, for an unknown cause. So the zero of these shifts is unsure by about that much, and those from the blank were mostly more negative than the measured ones.", "threshold_shift_of_all_cells_V": {"mean": -0.873, "standard_error": 0.079, "cells": 127, "mean_from_the_stack_with_no_layer": -0.61}, "r2SCAN": {"vacuum_step_hafnia_less_silica_eV": -1.096, "slab_gap_eV": 2.859, "highest_filled_state_shares": {"Si": 0.0, "O": 0.76, "Hf": 0.01, "Te": 0.22, "Sr": 0.0}, "lowest_empty_state_shares": {"Si": 0.0, "O": 0.43, "Hf": 0.03, "Te": 0.53, "Sr": 0.0}, "threshold_shift_V": -0.309, "largest_force_left_eV_per_angstrom": 0.093, "dopants": {"Sr": {"effective_coordination_number": 5.01, "oxygen_bond_angstrom": 2.521, "share_of_its_oxygens_on_Si": 0.2, "share_of_its_oxygens_on_Hf": 0.5}, "Te": {"effective_coordination_number": 3.12, "oxygen_bond_angstrom": 1.906, "share_of_its_oxygens_on_Si": 0.12, "share_of_its_oxygens_on_Hf": 0.44}}, "Si_O_Si_bridges": 46, "oxygens_on_one_Si": 4, "O_O_bonds": 0}, "structure_from_the_learned_potentials": {"cell_angstrom": [10.5, 10.5, 30.0], "elements": "Si O Si O O Si Si O Si O O O O Si O Si O O O O Si O Si O O Si Si Si O O O O Si O O Si O O O Si O O O Si O Si O O O O O O O Si Si O O O O O O O Si Si Si O Si O O Si O O O Hf O O O Hf Hf O Hf O O O O O O O O O O Hf O O O Hf O O O Hf O O O O O Hf O O O Hf O Hf O Hf Hf O Hf O O O O O Hf Hf O Hf Hf O O O Hf O Hf Hf O O Hf O O O Hf O Hf Hf O Te O Te Te O O O Te Sr O O O O O Sr Te O O O O Te", "tags": "0000110001101111111110100001111010101101010011010100110011100000000011001221112122121221222111111121221122212212212212111222111122122112212221111111111111111111111111", "positions_angstrom": [[4.75, 7.036, 8.764], [2.42, 5.132, 6.018], [0.911, 1.338, 6.283], [9.968, 1.146, 5.514], [8.441, 0.707, 12.148], [7.379, 5.686, 9.458], [4.015, 5.354, 6.396], [6.361, 6.863, 8.974], [9.177, 10.267, 5.947], [2.04, 8.824, 9.608], [5.883, 0.06, 11.814], [8.077, 5.046, 8.117], [0.584, 4.272, 10.419], [4.438, 0.488, 11.181], [6.617, 4.584, 10.414], [0.608, 7.026, 12.868], [3.158, 4.161, 10.256], [9.391, 4.282, 20.509], [4.56, 0.747, 9.584], [1.976, 7.574, 11.978], [1.826, 4.706, 9.493], [4.184, 5.686, 8.005], [2.915, 8.332, 10.866], [8.884, 2.545, 8.229], [4.571, 6.675, 5.608], [6.017, 2.934, 6.371], [1.333, 4.062, 6.612], [7.379, 0.059, 11.122], [8.704, 6.45, 15.058], [7.033, 5.456, 12.919], [3.478, 9.711, 11.58], [9.097, 10.41, 7.587], [0.576, 3.996, 12.017], [2.568, 8.235, 5.627], [3.886, 1.891, 11.79], [8.727, 3.839, 7.256], [0.61, 0.375, 12.505], [7.128, 0.985, 9.791], [7.56, 3.459, 6.166], [8.997, 7.862, 10.837], [10.188, 4.301, 6.619], [6.745, 2.852, 12.426], [1.618, 2.688, 5.777], [0.97, 7.788, 8.98], [1.6, 6.297, 9.201], [9.987, 1.173, 11.736], [4.386, 8.223, 7.704], [0.309, 5.424, 12.735], [6.209, 0.022, 7.623], [9.918, 0.942, 10.078], [0.701, 8.116, 7.445], [10.209, 9.089, 5.427], [10.063, 8.094, 9.664], [3.454, 3.48, 11.702], [6.171, 10.5, 5.993], [0.667, 1.459, 7.883], [8.382, 6.409, 10.488], [4.67, 4.396, 12.26], [4.11, 7.402, 10.235], [5.818, 1.536, 5.532], [7.659, 10.104, 5.417], [1.819, 3.884, 8.133], [4.148, 8.184, 6.081], [5.887, 1.155, 8.733], [1.2, 8.951, 6.141], [4.926, 4.071, 5.979], [9.696, 1.158, 8.473], [5.078, 9.391, 5.492], [5.262, 3.177, 14.889], [6.269, 4.342, 11.982], [1.77, 10.483, 6.153], [5.759, 2.565, 7.942], [1.498, 6.005, 19.013], [4.255, 2.52, 24.158], [0.255, 9.523, 22.57], [6.654, 4.319, 20.925], [1.33, 9.534, 18.903], [5.202, 9.533, 20.394], [6.921, 7.769, 23.056], [9.279, 6.253, 18.752], [4.258, 6.018, 24.157], [3.112, 0.77, 24.58], [9.087, 9.467, 18.89], [5.554, 7.768, 24.528], [6.636, 7.753, 20.931], [0.257, 6.022, 22.57], [5.506, 9.522, 22.572], [4.091, 0.768, 20.64], [0.302, 4.269, 24.525], [8.031, 2.519, 22.767], [8.034, 6.02, 22.765], [2.642, 4.193, 19.285], [7.677, 1.07, 17.058], [6.768, 6.022, 18.983], [4.125, 4.346, 20.667], [5.356, 6.004, 20.457], [2.717, 4.371, 17.08], [2.541, 7.338, 17.009], [8.362, 4.27, 24.578], [0.047, 6.048, 20.431], [5.503, 2.521, 22.571], [3.114, 7.77, 24.579], [5.331, 7.605, 17.034], [3.814, 9.593, 18.804], [0.252, 2.518, 22.567], [9.507, 2.518, 24.155], [3.111, 4.27, 24.583], [9.362, 7.778, 20.807], [5.553, 4.269, 24.528], [9.51, 9.519, 24.158], [6.605, 0.73, 20.868], [9.506, 6.018, 24.155], [0.305, 0.771, 24.527], [7.914, 4.288, 19.138], [1.67, 4.27, 23.054], [2.784, 9.521, 22.768], [2.654, 0.83, 19.118], [5.506, 6.019, 22.57], [9.333, 0.774, 20.669], [0.591, 3.642, 15.734], [1.379, 4.272, 20.94], [8.364, 0.772, 24.582], [4.257, 9.52, 24.157], [6.92, 0.77, 23.057], [6.705, 2.59, 19.071], [10.483, 9.555, 20.439], [7.969, 7.789, 19.361], [2.231, 1.324, 16.838], [2.781, 2.521, 22.769], [2.784, 6.019, 22.768], [5.256, 2.522, 20.449], [5.554, 0.771, 24.529], [1.67, 0.769, 23.053], [2.575, 7.93, 19.144], [9.207, 2.359, 18.758], [8.032, 9.52, 22.774], [1.672, 7.77, 23.054], [1.398, 0.771, 20.841], [8.363, 7.767, 24.582], [0.304, 7.771, 24.526], [6.919, 4.27, 23.054], [1.394, 7.814, 20.863], [7.846, 0.697, 19.169], [10.493, 2.49, 20.45], [6.168, 7.529, 14.415], [9.008, 2.376, 16.619], [8.349, 4.116, 17.1], [3.951, 6.142, 16.734], [6.496, 2.038, 14.178], [2.078, 3.568, 12.55], [3.873, 2.528, 18.909], [7.864, 9.033, 10.815], [5.791, 8.926, 15.723], [0.151, 6.04, 16.465], [8.083, 2.867, 14.828], [9.803, 7.787, 12.237], [1.368, 2.591, 19.009], [4.116, 7.699, 20.483], [6.607, 9.455, 18.942], [1.98, 9.662, 13.962], [2.304, 2.899, 15.814], [0.935, 7.471, 14.357], [4.208, 9.465, 15.013], [10.041, 2.779, 12.181], [4.102, 5.834, 18.601], [7.047, 5.774, 14.817]]}, "structure_after_r2SCAN": {"cell_angstrom": [10.5, 10.5, 30.0], "elements": "Si O Si O O Si Si O Si O O O O Si O Si O O O O Si O Si O O Si Si Si O O O O Si O O Si O O O Si O O O Si O Si O O O O O O O Si Si O O O O O O O Si Si Si O Si O O Si O O O Hf O O O Hf Hf O Hf O O O O O O O O O O Hf O O O Hf O O O Hf O O O O O Hf O O O Hf O Hf O Hf Hf O Hf O O O O O Hf Hf O Hf Hf O O O Hf O Hf Hf O O Hf O O O Hf O Hf Hf O Te O Te Te O O O Te Sr O O O O O Sr Te O O O O Te", "tags": "0000110001101111111110100001111010101101010011010100110011100000000011001221112122121221222111111121221122212212212212111222111122122112212221111111111111111111111111", "positions_angstrom": [[4.75, 7.036, 8.764], [2.42, 5.132, 6.018], [0.911, 1.338, 6.283], [9.968, 1.146, 5.514], [8.42, 0.72, 12.146], [7.38, 5.693, 9.443], [4.015, 5.354, 6.396], [6.361, 6.863, 8.974], [9.177, 10.267, 5.947], [2.042, 8.827, 9.589], [5.875, 0.074, 11.82], [8.077, 5.046, 8.117], [0.56, 4.292, 10.399], [4.425, 0.497, 11.185], [6.585, 4.595, 10.362], [0.618, 7.079, 12.77], [3.145, 4.181, 10.231], [9.119, 4.879, 20.066], [4.562, 0.749, 9.584], [1.987, 7.524, 11.897], [1.806, 4.715, 9.481], [4.184, 5.686, 8.005], [2.926, 8.349, 10.847], [8.884, 2.545, 8.229], [4.571, 6.675, 5.608], [6.017, 2.934, 6.371], [1.333, 4.062, 6.612], [7.361, 0.074, 11.114], [8.43, 6.95, 14.812], [6.977, 5.536, 12.806], [3.466, 9.725, 11.55], [9.097, 10.41, 7.587], [0.532, 4.032, 11.999], [2.568, 8.235, 5.627], [3.867, 1.912, 11.77], [8.727, 3.839, 7.256], [0.574, 0.415, 12.51], [7.128, 0.999, 9.785], [7.56, 3.459, 6.166], [8.982, 7.887, 10.792], [10.188, 4.301, 6.619], [6.713, 2.89, 12.365], [1.618, 2.688, 5.777], [0.97, 7.788, 8.98], [1.586, 6.298, 9.179], [9.956, 1.197, 11.723], [4.386, 8.223, 7.704], [0.28, 5.48, 12.683], [6.209, 0.022, 7.623], [9.905, 0.939, 10.073], [0.701, 8.116, 7.445], [10.209, 9.089, 5.427], [10.051, 8.12, 9.625], [3.433, 3.491, 11.665], [6.171, 10.5, 5.993], [0.667, 1.459, 7.883], [8.391, 6.42, 10.461], [4.632, 4.421, 12.234], [4.117, 7.407, 10.228], [5.818, 1.536, 5.532], [7.659, 10.104, 5.417], [1.819, 3.884, 8.133], [4.148, 8.184, 6.081], [5.887, 1.155, 8.733], [1.2, 8.951, 6.141], [4.926, 4.071, 5.979], [9.696, 1.158, 8.473], [5.078, 9.391, 5.492], [5.498, 3.52, 14.864], [6.23, 4.37, 11.926], [1.77, 10.483, 6.153], [5.759, 2.565, 7.942], [1.232, 6.621, 18.538], [3.964, 3.13, 23.701], [-0.036, 10.134, 22.113], [6.395, 4.914, 20.452], [1.052, 10.15, 18.444], [4.925, 10.136, 19.942], [6.63, 8.38, 22.599], [9.004, 6.811, 18.32], [3.967, 6.629, 23.7], [2.821, 1.381, 24.123], [8.819, 10.06, 18.44], [5.263, 8.378, 24.071], [6.364, 8.347, 20.461], [-0.034, 6.632, 22.113], [5.215, 10.133, 22.115], [3.828, 1.39, 20.18], [0.011, 4.88, 24.068], [7.74, 3.13, 22.31], [7.743, 6.63, 22.308], [2.379, 4.802, 18.835], [7.571, 1.633, 16.61], [6.508, 6.589, 18.504], [3.856, 4.962, 20.219], [5.1, 6.598, 19.993], [2.395, 4.962, 16.642], [2.394, 8.053, 16.582], [8.071, 4.88, 24.121], [-0.222, 6.648, 19.978], [5.212, 3.131, 22.114], [2.822, 8.381, 24.122], [5.182, 8.141, 16.574], [3.542, 10.2, 18.375], [-0.039, 3.129, 22.11], [9.216, 3.129, 23.698], [2.82, 4.881, 24.126], [9.082, 8.369, 20.345], [5.262, 4.879, 24.07], [9.219, 10.129, 23.701], [6.323, 1.349, 20.418], [9.215, 6.629, 23.698], [0.014, 1.381, 24.07], [7.681, 4.868, 18.678], [1.379, 4.88, 22.597], [2.492, 10.131, 22.311], [2.398, 1.434, 18.663], [5.215, 6.63, 22.113], [9.047, 1.342, 20.263], [0.54, 3.892, 15.143], [1.104, 4.885, 20.475], [8.073, 1.382, 24.125], [3.966, 10.13, 23.7], [6.629, 1.38, 22.6], [6.435, 3.189, 18.581], [10.203, 10.151, 19.988], [7.702, 8.375, 18.902], [2.127, 1.797, 16.475], [2.49, 3.131, 22.312], [2.493, 6.629, 22.311], [4.995, 3.141, 19.982], [5.262, 1.382, 24.072], [1.379, 1.38, 22.596], [2.304, 8.556, 18.705], [8.928, 2.924, 18.411], [7.741, 10.131, 22.317], [1.381, 8.38, 22.597], [1.117, 1.385, 20.384], [8.072, 8.378, 24.125], [0.013, 8.382, 24.069], [6.628, 4.88, 22.597], [1.112, 8.421, 20.407], [7.577, 1.28, 18.764], [10.238, 3.076, 20.019], [5.853, 7.679, 13.987], [9.06, 2.812, 16.305], [8.415, 4.603, 16.656], [3.713, 6.777, 16.294], [6.6, 2.242, 14.198], [2.048, 3.597, 12.503], [3.603, 3.156, 18.454], [7.842, 9.049, 10.794], [5.777, 9.241, 15.126], [-0.098, 6.296, 16.146], [8.272, 3.109, 14.496], [9.81, 7.848, 12.176], [1.078, 3.211, 18.53], [3.848, 8.288, 20.011], [6.334, 10.06, 18.5], [1.799, 9.842, 14.17], [2.281, 3.376, 15.455], [0.921, 7.544, 14.259], [4.205, 9.911, 14.543], [10.01, 2.804, 12.137], [3.851, 6.421, 18.135], [6.865, 6.068, 14.629]]}, "run_times": ["melt and quench of 2 cells with the learned potential PET-MAD, 64 runs (166 atoms): 2,461 to 4,590 s each on 4 vCPUs (AMD EPYC, Intel Xeon).", "r²SCAN relaxation, 128 runs (166 atoms): 135 to 1,340 s each on 16 vCPUs (AMD EPYC, Intel Xeon).", "HSE06 single point, 3 runs (166 atoms): 553 to 999 s each on 16 vCPUs (AMD EPYC, Intel Xeon)."]}